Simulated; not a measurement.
{"formula": "La11Au4In9", "space_group": "Cmmm", "property": "relaxed structure and formation energy", "method": {"name": "r²SCAN", "program": "our DFT code", "known_error": "On alloys and other crystals with few anions or none in our tests, it missed measured formation enthalpies by 0.05 eV per atom and volumes by 1.5% on average. Its competing phases and elements may have used any of our builds. Put on one zero, their energies agreed within 0.13 meV per atom in nine of ten, but about one magnetic run in fifty ended in another state."}, "notes": ["A learned potential took the relaxation's first steps, and DFT finished it. No distortion of lower symmetry was looked for, except any that an order of spins or orbitals brings, so the crystal may be unstable against one.", "The values with spin–orbit coupling rest on a further run, with no atom moved. All the others leave it out. In our tests on six compounds, our DFT code and VASP differed by 0.01 eV per atom on average in the coupling's effect on the formation energy.", "The hull is built from a list of measured and predicted phases of these elements, in the same method. Most of those were relaxed by a learned potential and then loosely by DFT, which in a few left the potential's cell as it was.", "In our tests the cohesive energies of 22 transition metals missed by 0.4 eV per atom on average, and a compound carries its elements' errors in proportion.", "The states at the Fermi level are averaged over about 0.1 eV.", "A label such as La1 counts that element's sites, in the structure's order.", "The formation energy is relative to double hcp La, fcc Au and tetragonal In.", "Our list of phases has no other structure of this formula, so none was compared."], "structure": {"cell": {"a": 15.275, "b": 22.991, "c": 3.948}, "sites": [["La", "2a", 0, 0, 0], ["La", "4g", 0.3056, 0, 0], ["La", "4i", 0, 0.162, 0], ["La", "4i", 0, 0.3707, 0], ["La", "8p", 0.2384, 0.1756, 0], ["Au", "8q", 0.1531, 0.3991, 0.5], ["In", "2c", 0.5, 0, 0.5], ["In", "8q", 0.1016, 0.2643, 0.5], ["In", "8q", 0.1458, 0.0711, 0.5]], "relaxed_in": "r²SCAN", "before_relaxation": {"source": "a calculated one from the Alexandria database", "space_group": "Cmmm", "cell": {"a": 15.342, "b": 23.098, "c": 3.928}, "sites": [["La", "2a", 0, 0, 0], ["La", "4g", 0.304, 0, 0], ["La", "4i", 0, 0.1616, 0], ["La", "4i", 0, 0.3697, 0], ["La", "8p", 0.2376, 0.1752, 0], ["Au", "8q", 0.1525, 0.3993, 0.5], ["In", "2c", 0.5, 0, 0.5], ["In", "8q", 0.1026, 0.2635, 0.5], ["In", "8q", 0.1445, 0.0716, 0.5]]}}, "values": {"formation_energy_eV_per_atom": -0.762, "energy_above_hull_meV_per_atom": 0, "cohesive_energy_eV_per_atom": 4.03, "band_gap_eV": 0.0, "states_at_fermi_level_per_eV_per_atom": 0.67, "unenhanced_sommerfeld_coefficient_mJ_per_K2_per_mol_of_atoms": 1.59, "density_g_per_cm3": 8.02, "volume_Å3_per_atom": 28.89, "magnetic_order": "none", "formation_energy_with_spin_orbit_eV_per_atom": -0.775, "band_gap_with_spin_orbit_eV": 0.0, "states_at_fermi_level_with_spin_orbit_per_eV_per_atom": 0.66, "dimensions_of_bonding": 3, "is_polar": false, "nearest_neighbours_Å": {"In–In": 3.1, "La–Au": 3.1, "Au–In": 3.15, "La–In": 3.4}, "neighbours": {"La1": "8 In at 3.40 Å and 4 La (2 at 3.72 and 2 at 3.95 Å) [cuboctahedron]", "La2 and La4": "4 Au at 3.11 to 3.13 Å, 6 In at 3.50 to 3.57 Å and 2 La at 3.95 Å", "La3": "8 In (4 at 3.44 and 4 at 3.64 Å) and 5 La (2 at 3.65, 1 at 3.72 and 2 at 3.95 Å)", "La5": "2 Au at 3.10 Å (79° apart), 6 In (2 at 3.42, 2 at 3.43 and 2 at 3.52 Å) and 4 La (1 at 3.44, 1 at 3.65 and 2 at 3.95 Å)", "Au": "6 La (2 at 3.10, 2 at 3.11 and 2 at 3.13 Å) and 3 In (1 at 3.15, 1 at 3.20 and 1 at 3.29 Å)", "In1": "4 Au at 3.29 Å and 8 La at 3.57 Å", "In2 and In3": "1 In at 3.10 to 3.27 Å, 1 Au at 3.15 to 3.20 Å and 8 La at 3.40 to 3.64 Å"}, "shortest_distances_of_other_pairs_Å": {"Au–Au": 3.95}, "lowest_mixture_of_other_formulas": [{"formula": "LaIn", "space_group": "I4/mmm", "share_of_atoms": 0.583, "formation_energy_eV_per_atom": -0.66, "structure_is_from": "our own calculations"}, {"formula": "La2Au2In", "space_group": "P4/mbm", "share_of_atoms": 0.417, "formation_energy_eV_per_atom": -0.899, "structure_is_by_analogy": true}], "energy_above_that_mixture_meV_per_atom": -3}, "notes_on_the_results": {"notes": ["The relaxed crystal is itself among the listed phases, one from Alexandria.", "No lower state came from starting with parallel or opposed spins."]}, "run_times": {"relaxation_and_ground_state": ["The learned potential PET-MAD, first guess at the structure, which DFT may not use (24 atoms): 14 s on 4 vCPUs (AMD EPYC).", "Our DFT code, r²SCAN single point (24 atoms, 18 k-points, spin-polarised): 3.1 min on 4 vCPUs (Intel Xeon).", "Our DFT code, r²SCAN single point, 12 runs: from 10 s (24 atoms, 64 k-points, light settings) to 1.8 min (48 atoms, 32 k-points, spin-polarised, light settings) on 16 vCPUs, summing to 9.8 min.", "Our DFT code, r²SCAN relaxation (24 atoms, 64 k-points, 5 steps): 57 s on 16 vCPUs (Intel Xeon).", "Our DFT code, r²SCAN single point with band energies (24 atoms, 64 k-points, bands at 72 k-points): 43 s on 16 vCPUs (AMD EPYC).", "Our DFT code, r²SCAN single point with density of states (24 atoms, 32 k-points, 256-point k-mesh for the density of states): 44 s on 16 vCPUs (Intel Xeon).", "Our DFT code, r²SCAN+SOC single point with density of states (24 atoms, 32 k-points, 256-point k-mesh for the density of states): 2.7 min on 16 vCPUs (Intel Xeon).", "Together these used 4.2 vCPU-hours."]}}